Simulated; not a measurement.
{"material": "amorphous SiO₂/largely crystalline HfO₂ with an oxide layer of 50% Dy and 50% Sr", "family": "dipole layers between amorphous silica and largely crystalline hafnia", "design": {"dopant": "Dy", "codopant": "Sr", "share": 50}, "added_cations_1e14_per_cm2": {"Dy": 3.63, "Sr": 3.63}, "method": "Learned potentials made this structure. NEP89 quenched the two films, and PET-MAD relaxed them, and then, with every mass set to 25 u, melted the middle of the stack at 5000 K, held it at 3200 K for 4.5 ps, cooled it to 1400 K in 9 ps and then to 100 K, and relaxed it. r²SCAN in our DFT code at 500 eV (PAW, Γ point, dipole correction) then relaxed it for up to 12 steps, towards 0.12 eV/Å. Atoms tagged 0 stayed where the potentials put them, and those tagged 2 moved as one body. The undoped stacks' and crystalline oxides' values were calculated beforehand in our DFT code, with the same PAW files. A threshold shift is the vacuum step of a blank, which is the same stack with a layer of HfO₂, less this stack's. The learned potential is poor for open 4f shells, so it melted Y in place of Dy, and only the DFT relaxation tells the two apart. There Dy is trivalent, with its 4f electrons held in the core, so their levels are left out of the gap.", "check_against_measurements": "This method missed its check: for six elements, differences between mean shifts were 0.32 V off, where 0.25 was allowed and predicting no change gives 0.44. That supports a large change's direction, and not its size. The other quantities are unchecked. Measured with Dy alone, in other stacks: about −0.25 V from a 1 nm cap, of which an unknown share reached the interface (Van Elshocht et al., Journal of Vacuum Science and Technology B 27, 209, 2009). Measured with Sr alone, in other stacks: the most negative of five caps of unknown dose (Kirsch et al., Applied Physics Letters, 2008), whose shifts were 0.25 to 0.6 V in size (Sivasubramani et al., VLSI Symposium 2007).", "limits": "There is no silicon channel, gate metal or fixed charge, and the layer was put at the interface by hand. The potentials have no explicit long-range electrostatics. PET-MAD's energies favour large dipoles more than r²SCAN's do, so it probably exaggerates differences between layers. The slab's free faces can set its gap. The melt's height is fixed by an assumed volume for each oxide, which the added thickness mostly repeats.", "note": "This is one small glass. Its step scatters from glass to glass by 0.6 to 1.2 V, depending on the layer, so only the mean of many is a prediction. A state's shares are as our DFT code divides it among the atoms, and another division would give other shares.", "caution": "Some of these results are doubtful; see the notes after them.", "zero_of_the_shifts": "The blank only adds HfO₂ to HfO₂, which should shift nothing, yet its vacuum step lies 0.26 ± 0.05 V from that of the stack with no layer, for an unknown cause. So the zero of these shifts is unsure by about that much, and those from the blank were mostly more negative than the measured ones.", "threshold_shift_of_all_cells_V": {"mean": -0.905, "standard_error": 0.085, "cells": 127, "mean_from_the_stack_with_no_layer": -0.65}, "r2SCAN": {"vacuum_step_hafnia_less_silica_eV": 0.398, "slab_gap_eV": 3.481, "highest_filled_state_shares": {"O": 0.95, "Si": 0.0, "Hf": 0.04, "Sr": 0.0, "Dy": 0.0}, "lowest_empty_state_shares": {"O": 0.6, "Si": 0.39, "Hf": 0.0, "Sr": 0.01, "Dy": 0.0}, "threshold_shift_V": -1.364, "largest_force_left_eV_per_angstrom": 0.091, "dopants": {"Dy": {"effective_coordination_number": 5.49, "oxygen_bond_angstrom": 2.253, "share_of_its_oxygens_on_Si": 0.64, "share_of_its_oxygens_on_Hf": 0.45}, "Sr": {"effective_coordination_number": 6.44, "oxygen_bond_angstrom": 2.622, "share_of_its_oxygens_on_Si": 0.86, "share_of_its_oxygens_on_Hf": 0.29}}, "Si_O_Si_bridges": 38, "oxygens_on_one_Si": 20, "O_O_bonds": 0}, "HSE06_on_that_structure": {"vacuum_step_hafnia_less_silica_eV": 0.341, "slab_gap_eV": 4.437}, "structure_from_the_learned_potentials": {"cell_angstrom": [10.5, 10.5, 29.0], "elements": "O Si Si Si O O O Si O O O O O O O Si O O Si Si O O Si O O Si O O Si O Si O Si O Si O O O Si O O O O O Si Si O O O Si O O O O Si O O Si O O O O O Si O Si O Si Si Si O O O O Hf O O O Hf Hf O Hf O Hf Hf O O Hf O O O O Hf O O O O Hf Hf O O O Hf O O Hf O O O O Hf O Hf Hf O O Hf Hf Hf O O O O O O O O O Hf O O Hf Hf Hf Hf O O O O Hf O O O O O O O Sr Dy O Sr Sr O Sr Dy O O Dy O O Dy O", "tags": "000101011001010100111011011100010111100000010000100101010111101011000101121212111112222212121112122222221121222112121211212212111121221211222111111111111111111111", "positions_angstrom": [[7.743, 0.365, 5.477], [9.655, 6.299, 8.096], [7.18, 1.645, 6.352], [9.8, 7.962, 10.806], [1.966, 5.513, 5.679], [2.376, 3.359, 9.569], [10.245, 7.582, 7.311], [1.774, 9.585, 10.171], [2.535, 8.653, 11.171], [6.762, 8.245, 5.283], [7.498, 1.3, 7.93], [0.288, 2.559, 10.798], [8.402, 5.485, 7.445], [8.324, 0.269, 12.616], [0.429, 5.288, 8.018], [7.993, 1.41, 13.879], [3.124, 0.401, 6.704], [3.268, 7.054, 7.442], [6.458, 6.79, 15.29], [2.295, 4.824, 13.2], [5.269, 4.699, 11.743], [9.973, 4.476, 5.726], [4.388, 5.893, 11.248], [4.75, 7.263, 12.028], [5.882, 6.712, 7.27], [1.559, 6.32, 15.612], [0.104, 7.212, 11.958], [7.334, 10.315, 10.024], [1.796, 0.036, 7.574], [5.55, 1.588, 6.153], [4.544, 6.226, 8.028], [2.029, 0.658, 10.697], [3.195, 3.532, 8.12], [9.455, 6.765, 9.646], [4.91, 2.079, 16.862], [7.824, 0.45, 15.2], [1.295, 4.82, 16.074], [1.057, 1.199, 8.468], [6.973, 10.341, 8.479], [4.412, 6.795, 5.143], [4.245, 4.676, 7.646], [9.366, 8.758, 5.292], [4.045, 2.17, 8.229], [2.774, 5.609, 11.748], [7.913, 9.271, 5.872], [8.308, 4.665, 6.048], [7.144, 5.593, 5.244], [2.264, 9.379, 8.619], [3.546, 2.025, 17.828], [2.872, 6.86, 5.864], [5.365, 10.351, 8.121], [4.498, 6.27, 9.644], [7.734, 9.245, 7.521], [6.445, 7.862, 13.978], [6.051, 6.814, 5.658], [3.14, 3.514, 13.453], [7.751, 3.126, 6.022], [7.494, 9.856, 11.552], [9.278, 2.365, 14.082], [0.138, 9.215, 10.191], [2.512, 6.152, 14.224], [1.903, 3.441, 7.108], [0.228, 7.163, 15.126], [0.908, 4.65, 6.585], [0.729, 4.479, 13.108], [5.251, 8.427, 12.993], [0.64, 10.018, 6.602], [0.274, 8.526, 6.111], [4.538, 0.976, 7.271], [1.419, 1.966, 9.869], [1.712, 7.989, 5.474], [6.668, 2.15, 13.436], [6.165, 3.921, 20.246], [2.237, 5.722, 22.035], [9.984, 2.119, 19.57], [10.21, 2.227, 21.829], [0.909, 2.064, 18.168], [2.238, 9.223, 22.038], [4.743, 2.195, 19.809], [10.024, 5.66, 19.66], [6.022, 9.571, 12.137], [7.424, 3.912, 18.601], [3.677, 9.169, 18.217], [3.704, 9.221, 23.436], [6.368, 0.478, 22.334], [7.483, 2.23, 22.036], [4.955, 5.728, 21.852], [6.368, 7.476, 22.334], [5.257, 7.298, 16.217], [4.998, 0.475, 23.808], [8.684, 5.438, 18.026], [7.814, 3.978, 23.852], [10.086, 9.218, 19.758], [8.849, 3.812, 19.978], [8.51, 2.3, 17.786], [7.48, 9.228, 22.039], [4.778, 3.17, 15.76], [3.703, 2.221, 23.436], [8.96, 2.227, 23.416], [10.253, 7.477, 23.783], [7.812, 0.479, 23.851], [10.209, 5.726, 21.829], [3.702, 5.722, 23.434], [4.955, 9.227, 21.853], [2.253, 7.615, 16.412], [2.209, 0.477, 18.454], [2.555, 7.471, 23.852], [1.016, 9.185, 18.288], [2.556, 3.972, 23.852], [4.999, 7.473, 23.809], [1.124, 0.472, 22.317], [3.654, 3.894, 19.826], [2.328, 7.456, 18.686], [1.124, 3.972, 22.314], [2.264, 10.47, 16.384], [2.555, 0.471, 23.857], [4.736, 5.685, 19.722], [8.96, 5.726, 23.416], [7.852, 0.334, 17.28], [5.93, 2.515, 18.103], [10.254, 3.973, 23.785], [8.934, 0.272, 19.201], [10.251, 0.476, 23.784], [4.999, 3.975, 23.81], [6.208, 7.506, 20.058], [4.956, 2.228, 21.853], [6.692, 9.242, 18.069], [3.701, 7.49, 20.128], [5.073, 9.27, 19.73], [0.882, 5.994, 18.302], [2.238, 2.22, 22.038], [7.358, 7.237, 18.144], [1.123, 7.473, 22.314], [8.959, 9.226, 23.416], [0.775, 9.196, 16.1], [7.482, 5.727, 22.037], [0.879, 7.508, 20.255], [6.088, 0.501, 20.222], [7.814, 7.476, 23.851], [6.368, 3.977, 22.335], [10.209, 9.226, 21.829], [3.571, 0.519, 19.936], [0.836, 0.467, 20.183], [9.419, 9.665, 16.695], [0.743, 9.654, 14.133], [3.442, 5.854, 18.181], [5.477, 0.598, 16.518], [8.783, 8.722, 14.292], [1.913, 8.086, 13.066], [3.994, 8.955, 13.863], [0.556, 4.939, 10.734], [0.929, 1.834, 13.141], [0.812, 3.985, 20.073], [9.401, 4.619, 15.148], [5.38, 3.752, 13.75], [6.188, 5.583, 18.278], [8.391, 8.477, 11.464], [2.105, 4.066, 18.164], [8.92, 7.603, 19.384], [7.82, 7.232, 16.099], [4.308, 9.251, 16.115], [6.688, 5.304, 14.733]]}, "structure_after_r2SCAN": {"cell_angstrom": [10.5, 10.5, 29.0], "elements": "O Si Si Si O O O Si O O O O O O O Si O O Si Si O O Si O O Si O O Si O Si O Si O Si O O O Si O O O O O Si Si O O O Si O O O O Si O O Si O O O O O Si O Si O Si Si Si O O O O Hf O O O Hf Hf O Hf O Hf Hf O O Hf O O O O Hf O O O O Hf Hf O O O Hf O O Hf O O O O Hf O Hf Hf O O Hf Hf Hf O O O O O O O O O Hf O O Hf Hf Hf Hf O O O O Hf O O O O O O O Sr Dy O Sr Sr O Sr Dy O O Dy O O Dy O", "tags": "000101011001010100111011011100010111100000010000100101010111101011000101121212111112222212121112122222221121222112121211212212111121221211222111111111111111111111", "positions_angstrom": [[7.743, 0.365, 5.477], [9.655, 6.299, 8.096], [7.18, 1.645, 6.352], [9.919, 7.875, 10.811], [1.966, 5.513, 5.679], [2.379, 3.335, 9.564], [10.245, 7.582, 7.311], [1.868, 9.535, 10.196], [2.692, 8.597, 11.137], [6.762, 8.245, 5.283], [7.498, 1.3, 7.93], [0.329, 2.46, 10.835], [8.402, 5.485, 7.445], [8.597, 0.08, 12.546], [0.429, 5.288, 8.018], [8.325, 1.175, 13.86], [3.124, 0.401, 6.704], [3.268, 7.054, 7.442], [6.836, 6.401, 15.131], [2.588, 4.543, 13.055], [5.45, 4.5, 11.6], [9.973, 4.476, 5.726], [4.568, 5.721, 11.182], [4.953, 7.068, 11.989], [5.882, 6.712, 7.27], [2.076, 5.866, 15.53], [0.229, 7.104, 11.948], [7.362, 10.254, 10.02], [1.796, 0.036, 7.574], [5.55, 1.588, 6.153], [4.544, 6.226, 8.028], [2.125, 0.618, 10.669], [3.195, 3.532, 8.12], [9.517, 6.717, 9.648], [5.364, 1.596, 16.704], [8.284, 0.153, 15.143], [1.819, 4.348, 15.925], [1.057, 1.199, 8.468], [6.973, 10.341, 8.479], [4.412, 6.795, 5.143], [4.245, 4.676, 7.646], [9.366, 8.758, 5.292], [4.045, 2.17, 8.229], [2.951, 5.441, 11.639], [7.913, 9.271, 5.872], [8.308, 4.665, 6.048], [7.144, 5.593, 5.244], [2.264, 9.379, 8.619], [4.055, 1.5, 17.734], [2.872, 6.86, 5.864], [5.365, 10.351, 8.121], [4.592, 6.247, 9.622], [7.734, 9.245, 7.521], [6.747, 7.588, 13.907], [6.051, 6.814, 5.658], [3.378, 3.179, 13.186], [7.751, 3.126, 6.022], [7.641, 9.745, 11.531], [9.573, 2.175, 14.043], [0.245, 9.145, 10.233], [2.995, 5.777, 14.117], [1.903, 3.441, 7.108], [0.734, 6.731, 15.069], [0.908, 4.65, 6.585], [1.004, 4.308, 13.061], [5.52, 8.181, 12.981], [0.64, 10.018, 6.602], [0.274, 8.526, 6.111], [4.538, 0.976, 7.271], [1.453, 1.921, 9.879], [1.712, 7.989, 5.474], [6.96, 1.851, 13.42], [6.72, 3.378, 20.099], [2.81, 5.188, 21.894], [10.526, 1.614, 19.451], [10.783, 1.693, 21.688], [1.424, 1.535, 18.038], [2.811, 8.689, 21.897], [5.299, 1.672, 19.662], [10.573, 5.144, 19.523], [6.206, 9.41, 12.175], [7.973, 3.405, 18.474], [4.147, 8.66, 18.152], [4.276, 8.688, 23.295], [6.941, -0.055, 22.193], [8.056, 1.696, 21.895], [5.528, 5.194, 21.71], [6.941, 6.942, 22.193], [5.687, 6.819, 16.146], [5.571, -0.058, 23.667], [9.212, 4.924, 17.826], [8.387, 3.445, 23.711], [10.597, 8.688, 19.648], [9.402, 3.342, 19.849], [9.045, 1.78, 17.741], [8.053, 8.694, 21.898], [5.078, 2.66, 15.59], [4.276, 1.687, 23.295], [9.533, 1.693, 23.275], [10.825, 6.943, 23.642], [8.385, -0.054, 23.71], [10.782, 5.192, 21.688], [4.275, 5.188, 23.292], [5.528, 8.693, 21.712], [2.768, 7.137, 16.342], [2.726, -0.051, 18.367], [3.128, 6.937, 23.711], [1.488, 8.655, 18.169], [3.128, 3.438, 23.71], [5.572, 6.939, 23.668], [1.696, -0.062, 22.176], [4.201, 3.362, 19.686], [2.861, 6.929, 18.58], [1.696, 3.438, 22.173], [2.735, 9.948, 16.307], [3.128, -0.063, 23.716], [5.27, 5.149, 19.586], [9.533, 5.192, 23.275], [8.335, -0.142, 17.227], [6.439, 2.07, 17.884], [10.827, 3.44, 23.644], [9.461, -0.264, 19.091], [10.824, -0.058, 23.643], [5.572, 3.441, 23.669], [6.768, 6.979, 19.904], [5.529, 1.695, 21.712], [7.169, 8.718, 17.924], [4.253, 6.95, 20.009], [5.607, 8.754, 19.604], [1.409, 5.464, 18.153], [2.811, 1.686, 21.897], [7.87, 6.727, 18.01], [1.696, 6.939, 22.173], [9.532, 8.692, 23.275], [1.22, 8.698, 16.034], [8.055, 5.193, 21.896], [1.412, 6.97, 20.118], [6.655, -0.015, 20.047], [8.386, 6.942, 23.71], [6.941, 3.444, 22.194], [10.781, 8.692, 21.688], [4.124, 0.004, 19.832], [1.372, -0.066, 20.051], [9.84, 9.17, 16.57], [1.092, 9.254, 14.084], [3.968, 5.33, 18.062], [5.921, 0.109, 16.385], [9.162, 8.452, 14.172], [2.243, 7.748, 12.993], [4.251, 8.631, 13.864], [0.532, 4.82, 10.788], [1.217, 1.65, 13.145], [1.368, 3.457, 19.914], [9.762, 4.437, 15.196], [5.621, 3.426, 13.616], [6.72, 5.067, 18.133], [8.478, 8.342, 11.388], [2.646, 3.531, 18.02], [9.454, 7.067, 19.226], [8.265, 6.729, 15.886], [4.746, 8.78, 16.058], [6.978, 4.952, 14.471]]}, "notes_on_the_results": {"known_limit": "Where our DFT code holds a lanthanide's 4f shell in the core, it uses pslibrary's PAW files with an added f projector. That projector was set by agreement with VASP, so a repeat in VASP isn't wholly independent. "}, "run_times": ["melt and quench of 2 cells with the learned potential PET-MAD, 64 runs (162 atoms): 2,756 to 5,917 s each on 4 vCPUs (AMD EPYC, Intel Xeon).", "r²SCAN relaxation in our DFT code, 128 runs (162 atoms): 117 to 657 s each on 16 vCPUs (AMD EPYC, Intel Xeon).", "HSE06 single point in our DFT code, 3 runs (162 atoms): 577 to 1,061 s each on 16 vCPUs (AMD EPYC, Intel Xeon)."]}